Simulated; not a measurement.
{"formula": "YSc5N6", "space_group": "C2/m", "property": "point defect", "of": {"defect": "Y on Sc's site", "site": ["Sc", "4g", 0, 0.3337, 0]}, "method": {"name": "DD-RSH-CAM supercell at one k-point, with the atoms held where r²SCAN left them after a search in PBEsol, and corrected for its size", "program": "VASP 6.6.1, with our DFT code for the band gap and the permittivities, and pydefect 0.10.1 for the correction"}, "notes": ["An electron that might trap itself beside it wasn't sought. Only the nearest neighbours are listed, so longer bonds may be left out."], "caution": "The crystal's structure or ground state is in some doubt; see the notes after the results.", "values": {"host_band_gap_eV": 0.97, "stable_charges": [0], "transition_levels": []}, "structure": {"cell": {"a": 5.6, "b": 9.701, "c": 5.595, "beta": 109.46}, "sites": [["Y", "2a", 0, 0, 0], ["Sc", "2d", 0, 0.5, 0.5], ["Sc", "4g", 0, 0.3337, 0], ["Sc", "4h", 0, 0.1689, 0.5], ["N", "4i", 0.2582, 0, 0.7446], ["N", "8j", 0.2434, 0.3284, 0.7453]], "relaxed_in": "r²SCAN", "starting_structure": "a calculated one from the Alexandria database"}, "ground_state": {"method": "r²SCAN", "program": "our DFT code", "energy_above_hull_meV_per_atom": 39, "magnetic_order": "none"}, "notes_on_the_results": {"notes": ["Charges from +2 to −2 were calculated, in a supercell of 72 atoms whose images lie 9.7 Å apart. There, at one mean-value k-point, away from Γ, VASP relaxed 18 defect structures with PBEsol, and then, with r²SCAN, the best at each charge that the defect held. A relaxation stops, often at its first step in the second functional, once it is predicted to gain under 4 meV more in the first or 8 meV in the second, and that gain is counted. One that runs out of steps may have up to 50 meV left. The size correction (after Kumagai and Oba) uses a static permittivity of 61 to 68 by axis. Of three sites it is on the one that is lowest at a charge of 0, by 0.07 and 0.07 eV in PBEsol. Its other charges were started only there, and on another site its levels may differ.", "VASP then ran DD-RSH-CAM on one of the defect's structures and on the perfect cell, with the atoms held. Those are the states that were stable in r²SCAN or might become so, and the hybrid hasn't tested any other charge. The valence-band top is the perfect cell's highest level, moved by r²SCAN's step from its k-point to the true top, and the gap of 1.0 eV is DD-RSH-CAM's by our DFT code. DD-RSH-CAM's share of exact exchange falls from 100% at short range to 10% at long range, which is the inverse of the crystal's electronic permittivity, and is half way between at 0.3 Å.", "The defect is neutral at every Fermi level, with no level found in the gap. No positive state was found to be stable in the gap. No negative state was found to be stable in the gap.", "Counting from the valence-band top, the study from r²SCAN's energies, in HSE06's gap of 1.0 eV, has no level in the gap.", "At a charge of 0, it has 6 N at 2.35 Å, where Sc had 6 N at 2.28 Å.", "The remaining notes are on the crystal's structure and ground state.", "In r²SCAN, a gap as narrow as this crystal's is often half the real one, or less."], "on_the_method": {"known_error": "This sort of defect wasn't checked systematically, but donors' levels deeper than 0.1 eV were 0.4 eV from measured ones on average, and anion vacancies' 0.2 eV."}}, "run_times": {"this_property": ["Our DFT code, r²SCAN DFPT permittivity and Born charges with their ground state (12 atoms, 180 k-points, 8×8×8 k-mesh for the density and further k-points of its own for the field's response): 5.0 min on 4 vCPUs (Intel Xeon 6975P-C).", "Our DFT code, RPA@r²SCAN dielectric matrix at one q-point with its ground state (12 atoms, 5 k-points, 1,286 empty bands, 150 eV screening cutoff): 27 s on 16 vCPUs (Intel Xeon).", "Our DFT code, DD-RSH-CAM single point (12 atoms, 5×5×5 k-mesh): 1.8 min on 16 vCPUs (Intel Xeon).", "Our DFT code, DD-RSH-CAM's screened stand-in single point with band energies (12 atoms, 5×5×5 k-mesh, bands at 2 k-points): 2.3 min on 16 vCPUs (Intel Xeon).", "Our DFT code, r²SCAN single point (12 atoms, 4×4×4 k-mesh): 7 s on 4 vCPUs (Intel Xeon 6975P-C).", "Our DFT code, HSE06 single point with band energies (12 atoms, 5×5×5 k-mesh, bands at 2 k-points): 1.9 min on 16 vCPUs (Intel Xeon).", "Our DFT code, r²SCAN single point with band energies (12 atoms, 135 k-points, bands at 4 k-points): 12 s on 4 vCPUs (Intel Xeon 6975P-C).", "Our DFT code, r²SCAN DFPT Γ-point phonons, permittivity and Born charges with their ground state (12 atoms, 180 k-points, 8×8×8 k-mesh for the density and further k-points of its own for the field's response): 1.9 min on 16 vCPUs (AMD EPYC).", "pydefect, finite-size charge corrections, 14 runs: 2 to 4 s each on 4 vCPUs (AMD EPYC), summing to 37 s.", "Its runs, timed or not, include those on the perfect crystal, and the semilocal search for the defect's structures."]}}